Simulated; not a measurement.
{"subject": "Diffusion of one Ir adatom on diamond(111), with one H on each top C atom", "series": ["Adatoms on diamond(111), with one H on each top C atom, in which the adatom changes"], "substrate": "The cell has C₉₆H₃₂ and one adatom, in 10.06 × 10.06 Å at 120°, and is 22.3 Å high. The slab was cut from the bulk crystal, with 3 bilayers and an H-capped back. The lowest bilayer and its H are held. Its lattice constants are r²SCAN+rVV10's. The clean slab was relaxed in each semilocal method, also from one random shake, which found nothing lower by over 0.02 eV.", "method": {"r²SCAN+rVV10": "Plane-wave PAW in the DFT code, with a cutoff of 570 eV (the middle of a smooth one), 2 × 2 k-points centred on Γ, Gaussian smearing of 0.01 eV extrapolated to zero, and a dipole correction. Spin is collinear, with a free moment. Each site and saddle is converged to 0.03 eV/Å on DFT's own forces, and each saddle's DFT curvature along its path is negative or nearly zero, unless a doubt says otherwise. Forces had an SCF tolerance of 1e-6 eV an atom, which is looser than the default. Each energy had the default, and the program's search for lower electronic states.", "rev-vdW-DF2": "Converged in the same way in the same cell, with a cutoff of 510 eV. Its points began at r²SCAN+rVV10's, and it had no search of its own for other sites or paths.", "PBEsol": "Converged in the same way in the same cell, with a cutoff of 510 eV. Its points began at r²SCAN+rVV10's, and it had no search of its own for other sites or paths.", "HSE06+D3(BJ)": "Single points on r²SCAN+rVV10's structures, at 510 eV, with the search for lower electronic states. D3 has its published weights, under which its coefficients can jump along a path, so the barriers are HSE06's without it. Only each route's highest saddle was repeated.", "search": "The learned potential PET-MAD-S v1.6.0 and then PET-OMat-S v1.0.0, corrected to this case's 101 r²SCAN+rVV10 points, proposed the structures. From 6 unlike places it found 4 sites and traced 3 paths between sites. Exchange with the surface's atoms isn't covered. Every energy here is DFT's, but which sites a saddle joins, and the stability of each point in other directions, rest on that corrected potential. Two uncorrected potentials also relaxed starts on and between the surface's caps, and gave no new low site. Routes that stop at a minimum beneath the surface weren't sought.", "left_out": "The energies have no zero-point or thermal part, and no spin–orbit coupling. The cell is neutral, and the surface has no defects but those named."}, "known_errors": ["Against 87 measured barriers on flat faces, mostly of metals, r²SCAN+rVV10's median error is 26% (0.08 eV), more often too high than too low, which misses our mark of 20%. Between cases that share an adatom or a substrate and differ by over 0.1 eV, it has the right order in 169 of 186 pairs, with a mean error of 47% of the mean difference. The measurements have errors too, and those of different laboratories sometimes differ severalfold. Only 9 of them aren't on metals (Ge(001), Si(001), TiO2(110), graphene), and there the median error is 31% (0.09 eV), or 26% in PBEsol.", "Against 26 measured adsorption energies of metal atoms, nearly all on metals, r²SCAN+rVV10's median error is 26% (0.53 eV; always guessing the measured median gives 15%), and it binds too strongly in 21. That misses our mark of 10%.", "A harder search from other starts, begun on another potential, was made for 19 random cases of this sort (4 slower ones, on the less symmetric faces above all, had not ended, and may do worse). It changed 1 of 18 barriers by over 0.03 eV (+0.12 eV), and 3 more had a value in only one of the searches. Rearranged structures are only met by chance, and it met one over 0.1 eV below the usual search's lowest in 4 of those cases. In one its lowest site was 0.1 eV (3%) lower.", "Thicker or wider slabs of this sort weren't tried with an adatom."], "meanings": "An adsorption energy is from the clean slab and the free atom, and is negative where the atom binds. A barrier for hopping is the highest saddle on the lowest route that was found from the adatom's lowest site to a copy of it, less that site's energy. A structure counts as rearranged, and not as a site, if an atom of the slab has left its place, or if the adatom lies over 2 Å below where it would touch the slab from above (by covalent radii). Hydrogen isn't counted in that height, and at a site the hydrogens may have turned, and one may have left its atom, by up to 4.2 Å.", "doubts": ["Some of these results are doubtful; see the notes after them."], "energies_eV": {"barrier for hopping, in the easiest direction": {"r²SCAN+rVV10": 1.306, "rev-vdW-DF2": 1.132, "PBEsol": 1.034, "HSE06": 1.54}, "adsorption energy": {"r²SCAN+rVV10": -2.337, "rev-vdW-DF2": -2.437, "PBEsol": -2.828, "HSE06+D3(BJ)": -2.11}}, "agreement_between_methods": ["The barrier for hopping spans 0.506 eV among these 4 methods, or 40% of their mean size.", "The adsorption energy spans 0.718 eV among these 4 methods, or 30% of their mean size.", "They agree on the sign of each energy that more than one of them gives."], "rates_per_second": {"about": "At 25, 100, 250 and 400 °C, for crossing one copy of that saddle from the site that its barrier counts from, by transition-state theory with no tunnelling or recrossing. The prefactors haven't been checked against measurements, and an error of 0.1 eV in a barrier changes a rate 49-fold at 25 °C and 5.6-fold at 400 °C.", "hopping, in the easiest direction": {"prefactor": "6.2e12, 7.8e12, 1.1e13, 1.4e13 (assumed to be kT/h, so these rates may be tenfold off or more)", "r²SCAN+rVV10": "5.2e-10, 1.8e-5, 2.9e0, 2.3e3", "rev-vdW-DF2": "4.6e-7, 4.0e-3, 1.4e2, 4.7e4", "PBEsol": "2.1e-5, 8.4e-2, 1.2e3, 2.5e5", "HSE06": "5.8e-14, 1.2e-8, 1.6e-2, 4.1e1", "fastest_over_slowest": "3.6e8, 6.8e6, 7.5e4, 6.1e3"}}, "routes_in_r²SCAN+rVV10": {"barrier for hopping, in the easiest direction": "Routes of this height span the whole plane. On the corrected potential one of them has 4 moves, of 0.4, 0.5, 0.4 and 1.6 Å, and advances by (-1.2, -2.2) Å. At its highest saddle it is mostly the surface's atoms that move."}, "sites_and_saddles_in_r²SCAN+rVV10": {"lowest site": {"nearest_neighbours_A": "1 H at 1.55, 1 C at 2.04", "height_over_the_clean_slab's_outermost_atom_A": 0.88, "most_displaced_atom_of_the_slab": "H, by 1.85 Å, with its neighbours 1 Ir at 1.55 Å", "adatom's_Bader_charge_e": 0.15, "adatom's_Hirshfeld_moment_muB": 0.9, "cell's_moment_muB": 1.0, "highest_filled_and_lowest_empty_level_at_the_sampled_k_points_from_the_vacuum_eV": {"r²SCAN+rVV10": [-4.29, -3.47], "HSE06+D3(BJ)": [-4.67, -2.78]}, "atoms_around_the_adatom_A": "Ir 0.00 0.00 0.00; H -0.69 -1.18 0.75; C -0.27 -0.39 -1.98; H 0.98 1.79 -0.86; H 2.24 -0.41 -0.89; H -1.54 1.78 -0.88; C 0.98 0.32 -2.49; C 0.97 1.77 -1.99; H 0.99 -2.58 -0.88; C -1.53 0.32 -2.47; H -2.79 -0.40 -0.88; C 2.24 -0.41 -2.00; C -1.54 1.78 -1.99; C -0.28 -1.85 -2.45; H -1.54 -2.58 -0.88; C 0.98 -2.58 -1.98; C -2.79 -0.40 -1.99; C -0.28 2.50 -2.47; C -1.54 -2.58 -1.98; C 2.24 -1.86 -2.48; H 3.50 1.77 -0.88; H -0.28 3.95 -0.88; C -2.79 -1.86 -2.47; C 0.98 0.32 -4.03; C 2.24 2.50 -2.47"}, "saddle of the hop": {"energy_over_the_lowest_site_eV": 1.306, "nearest_neighbours_A": "2 H at 1.63, 1 H at 2.14, 1 C at 2.22, 1 C at 2.23", "height_over_the_clean_slab's_outermost_atom_A": 0.74, "most_displaced_atom_of_the_slab": "H, by 1.18 Å, with its neighbours 1 Ir at 1.63 Å", "adatom's_Bader_charge_e": 0.34, "adatom's_Hirshfeld_moment_muB": 0.93, "cell's_moment_muB": 1.0, "highest_filled_and_lowest_empty_level_at_the_sampled_k_points_from_the_vacuum_eV": {"r²SCAN+rVV10": [-4.64, -3.64], "HSE06+D3(BJ)": [-5.0, -3.1]}, "adatom's_rough_share_of_the_motion_along_the_path": 0.19, "atoms_around_the_adatom_A": "Ir 0.00 0.00 0.00; H -0.82 -1.36 0.38; H 0.77 1.38 0.39; H 1.74 -1.01 -0.75; C 0.47 1.10 -1.87; C -0.72 -0.96 -1.87; H -2.04 1.18 -0.74; C 0.51 -0.30 -2.41; C 1.76 -1.02 -1.88; C -2.03 1.17 -1.85; C -0.76 1.88 -2.32; C -2.01 -0.28 -2.32; H 3.03 1.14 -0.72; H 0.52 -3.20 -0.72; C 1.74 1.87 -2.28; C -0.75 -2.45 -2.28; H -0.76 3.33 -0.73; H -3.26 -1.01 -0.73; C 3.02 1.16 -1.82; C 0.50 -3.19 -1.82; C 3.02 -0.29 -2.33; C 1.76 -2.47 -2.33; H 1.75 3.35 -0.72; H -2.03 -3.20 -0.72; C -0.76 3.33 -1.83; C -3.27 -1.02 -1.83; C 0.51 -0.30 -3.93; C 1.75 3.34 -1.82; C -2.02 -3.19 -1.82"}, "other site 1": {"energy_over_the_lowest_site_eV": 1.549, "nearest_neighbours_A": "3 H at 2.10, 3 C at 3.02", "height_over_the_clean_slab's_outermost_atom_A": 1.53, "most_displaced_atom_of_the_slab": "C, by 0.02 Å", "adatom's_Bader_charge_e": -0.12, "adatom's_Hirshfeld_moment_muB": 2.61, "cell's_moment_muB": 3.0, "highest_filled_and_lowest_empty_level_at_the_sampled_k_points_from_the_vacuum_eV": {"r²SCAN+rVV10": [-4.73, -3.45]}, "atoms_around_the_adatom_A": "Ir 0.00 0.00 0.00; H 0.00 -1.46 -1.52; H 1.26 0.73 -1.52; H -1.26 0.73 -1.52; C 0.00 -1.45 -2.65; C 1.25 0.73 -2.65; C -1.26 0.73 -2.65; H 2.51 -1.45 -1.53; H 0.00 2.90 -1.53; H -2.51 -1.45 -1.53; C 1.26 -0.73 -3.13; C -1.26 -0.73 -3.13; C 0.00 1.45 -3.13; C 2.51 -1.45 -2.63; C 0.00 2.91 -2.63; C -2.52 -1.45 -2.63; H 3.77 0.73 -1.53; H 1.26 -3.63 -1.53; H 2.51 2.90 -1.53; H -1.26 -3.63 -1.53; H -2.51 2.90 -1.53; H -3.77 0.72 -1.53"}}, "clean_surface": {"band_edges_on_a_Γ_centred_3x3_mesh_from_the_vacuum_eV": {"r²SCAN+rVV10": [-3.81, -0.71], "HSE06+D3(BJ)": [-4.24, -0.72]}, "the_same_at_the_k_points_of_the_adatom's_runs,_which_can_miss_the_edges": {"r²SCAN+rVV10": [-3.81, -0.7], "HSE06+D3(BJ)": [-4.24, -0.72]}}, "free_atom": {"moment_muB": {"r²SCAN+rVV10": 3.0, "rev-vdW-DF2": 3.0, "PBEsol": 3.0, "HSE06+D3(BJ)": 3.0}}, "notes_on_the_results": {"doubts": ["At the lowest site one C–H bond has gone from 1.10 to 2.87 Å, with that H 1.55 Å from the adatom. So the adsorption energy includes a partial or whole reaction with the surface, and a hop may break and remake such bonds. Routes on which the atom carries that H away weren't counted, and may be far easier."]}, "run_times": ["r²SCAN+rVV10 relaxation of a clean slab (128 atoms): 45 s on 16 vCPUs (AMD EPYC).", "search for sites and paths on the learned potential PET-MAD-S v1.6.0 (129 atoms): 1,079 s on 16 vCPUs (AMD EPYC).", "r²SCAN+rVV10 single points that steer the search in the DFT code, 9 runs (129 atoms): 78 to 174 s each on 16 vCPUs (AMD EPYC, Intel Xeon).", "search for sites and paths on the learned potential PET-OMat-S v1.0.0, corrected to the DFT points so far, 8 runs (129 atoms): 548 to 2,463 s each on 16 vCPUs (AMD EPYC, Intel Xeon).", "r²SCAN+rVV10 points that settle a minimum, and its search for lower states, in the DFT code, 3 runs (129 atoms): 259 to 1,018 s each on 16 vCPUs (AMD EPYC, Intel Xeon).", "r²SCAN+rVV10 points that settle a saddle, and its search for lower states, in the DFT code, 7 runs (129 atoms): 333 to 17,549 s each on 16 vCPUs (AMD EPYC, AMD EPYC 9755, Intel Xeon).", "search for sites between the caps, on the learned potential PET-MAD-S v1.6.0 (129 atoms): 81 s on 16 vCPUs (AMD EPYC).", "search for sites between the caps, on the learned potential PET-OMat-S v1.0.0 (129 atoms): 89 s on 16 vCPUs (Intel Xeon).", "r²SCAN+rVV10 single point of a clean slab, with the search for lower states, in the DFT code (128 atoms): 124 s on 16 vCPUs (AMD EPYC 9755).", "r²SCAN+rVV10 states of a free atom in the DFT code (1 atoms): 242 s on 8 vCPUs (AMD EPYC).", "r²SCAN+rVV10 single point of a clean slab, for its band edges, in the DFT code (128 atoms): 9 s on one H200.", "rev-vdW-DF2 relaxation of a clean slab, 2 runs (128 atoms): 20 to 63 s each on 16 vCPUs (AMD EPYC).", "rev-vdW-DF2 single point of a clean slab, with the search for lower states, in the DFT code (128 atoms): 54 s on 16 vCPUs (AMD EPYC).", "rev-vdW-DF2 states of a free atom in the DFT code (1 atoms): 81 s on 8 vCPUs (AMD EPYC).", "rev-vdW-DF2 points that settle a minimum, and its search for lower states, in the DFT code (129 atoms): 191 s on 16 vCPUs (Intel Xeon).", "rev-vdW-DF2 points that settle a saddle, and its search for lower states, in the DFT code (129 atoms): 221 s on 16 vCPUs (AMD EPYC).", "PBEsol relaxation of a clean slab, 2 runs (128 atoms): 10 to 36 s each on 16 vCPUs (AMD EPYC).", "PBEsol single point of a clean slab, with the search for lower states, in the DFT code (128 atoms): 37 s on 16 vCPUs (AMD EPYC).", "PBEsol states of a free atom in the DFT code (1 atoms): 33 s on 8 vCPUs (AMD EPYC).", "PBEsol points that settle a minimum, and its search for lower states, in the DFT code (129 atoms): 278 s on 16 vCPUs (Intel Xeon).", "PBEsol points that settle a saddle, and its search for lower states, in the DFT code (129 atoms): 129 s on 16 vCPUs (AMD EPYC).", "HSE06+D3(BJ) single point of a clean slab, with the search for lower states, in the DFT code (128 atoms): 29 s on one H200.", "HSE06+D3(BJ) states of a free atom in the DFT code (1 atoms): 86 s on 8 vCPUs (AMD EPYC).", "HSE06+D3(BJ) single point of a clean slab, for its band edges, in the DFT code (128 atoms): 12 s on one H200.", "HSE06+D3(BJ) single points, with the search for lower states, in the DFT code (129 atoms): 49 s on one H100."]}